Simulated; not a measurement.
{"material": "R-3c Al₂O₃(0001) on Fm-3m Pt(111), which rearranged", "what": "A dielectric film's permittivity, and the inverse capacitance of its ideal interface, calculated in r²SCAN+rVV10", "check_against_measurements": "The interface capacitance from this method failed its check against measurements, so it is only an ideal, abrupt interface's and shouldn't be taken for a real device's. On six measured capacitors it did worse than guessing, being about 60 m²/F too low for two of amorphous Al₂O₃, for which sapphire stood in, and from 7 too low to 9 too high for the others. The permittivities were far better than guessing, but also missed the bars that were set beforehand: the static one through a few crystals with soft modes, and the electronic one narrowly.", "cell": {"method": "Both lattices are from r²SCAN+rVV10 in VASP, and the electrode is strained to fit the film. This is the pair's smallest fit, whose faces needn't be those that would grow. The learned potential PET-MAD, with D3's dispersion, relaxed 32 placings and chose the endings and how the two lie. r²SCAN+rVV10 in our DFT code then relaxed the stack to 0.01 eV/Å, within any symmetry that it nearly had, and with the electrode's last 3 Å held where that potential left it. The DFT runs have no spin. It wasn't searched for unstable modes, and nothing tests whether the two would react.", "film": {"bulk_lattice_lengths_A": [4.749, 4.749, 12.952], "atoms": 50, "thickness_between_outer_atoms_A": 20.1, "plane_at_the_interface_before_relaxing": "1 Al"}, "electrode": {"bulk_lattice_lengths_A": [3.935, 3.935, 3.935], "atoms": 15, "thickness_between_outer_atoms_A": 9.6, "plane_at_the_interface_before_relaxing": "3 Pt", "strain_in_the_plane": "−1.5% and −1.5%"}, "shortest_distance_across": "2.50 Å, from the electrode's Pt to the film's O"}, "warnings": ["Some of these results are doubtful; see the notes after them."], "definitions": "The permittivity is along the film's normal. For a film of thickness t, 1/C per area is t/(ε ε₀) plus this one interface's inverse capacitance, and a capacitor's other interface adds its own. t counts from where the film would begin if all its atoms had the density of its middle, and each Å by which that plane is moved into the film adds 11.29/ε m²/F. A negative value only means that the film acts thinner than t. The added oxide thickness is the same quantity in Å of SiO₂. The electrode's imperfect screening is included. A small part of that, the Fermi level's rise within its bands, was worked out from its levels outside the program. Here t counts from 1.40 Å above the electrode's highest atom. Our DFT code's own output counts t from the input's dielectric_boundary, midway between the two sides, and lacks that small part, so it prints another value.", "with_relaxed_ions": {"method": "r²SCAN+rVV10, on 6×6 k-points with 0.15 eV of Gaussian smearing. A charged sheet over the film draws in 3×10¹² electrons per cm², and the values come from a straight line through the potential's change in the film. The ions relax in its field, at 0 K, with the film free along its normal and in shear but clamped in its plane. Constant forces cancel those that the first relaxation left.", "program": "Our DFT code (PAW, 500 eV)", "known_error": "The permittivity was a median of 4% from measurements at room temperature, on 39 crystals, but four of the five measured above 30 came out 18 to 110% too high. The inverse capacitance failed its check, and in trials on about 40 stacks a thicker film, a tighter relaxation or an electrode's finer k-mesh moved it by up to 0.8 m²/F, but for one that then fell into another structure.", "warnings": ["Some of these results are doubtful; see the notes after them."], "errors_from_the_lines_bend_and_any_leak_alone": {"permittivity": 0.2, "inverse_capacitance_m2_per_F": 0.2}, "static_permittivity": 11.3, "inverse_interface_capacitance_m2_per_F": -1.2, "added_oxide_thickness_A": -0.4, "notes_on_the_results": {"warnings": ["The gate stack's results may be inaccurate because the permittivity varies by 1.6% near the middle of the film. Use a thicker film of one material."]}}, "with_frozen_ions": {"method": "r²SCAN+rVV10, on 6×6 k-points with 0.15 eV of Gaussian smearing. A charged sheet over the film draws in 3×10¹² electrons per cm², and the values come from a straight line through the potential's change in the film. The ions are frozen.", "program": "Our DFT code (PAW, 500 eV)", "known_error": "The permittivity was 5% too high on average, against 36 measured crystals. This inverse capacitance wasn't compared with measurements. A k-mesh twice as fine moved it by up to 0.3 m²/F on ten electrodes. VASP repeated it within 0.5 on five of the six stacks that had a value in both codes.", "errors_from_the_lines_bend_and_any_leak_alone": {"permittivity": 0.007, "inverse_capacitance_m2_per_F": 0.09}, "electronic_permittivity": 3.09, "inverse_interface_capacitance_m2_per_F": -1.6, "added_oxide_thickness_A": -0.6}, "bulk_crystal": {"method": "The dielectric response of the film's bulk crystal in r²SCAN+rVV10, along the film's normal, at 0 K and in a fixed cell", "program": "our DFT code", "known_error": "Against measurements, the electronic value was 5% too high on average (41 crystals). The static one was a median of 5% off (43), but up to 60% too high where a mode is soft, and over three times too high in rutile.", "pressure_at_this_lattice_GPa": 0.8, "static_permittivity": 11.2, "electronic_permittivity": 3.08}, "structure": {"about": "As relaxed above. The first 50 atoms are the film's.", "cell_in_the_plane_A": [[4.749, 0.0], [-2.375, 4.113]], "symbols": "Al O O O Al Al O O O Al Al O O O Al Al O O O Al Al O O O Al Al O O O Al Al O O O Al Al O O O Al Al O O O Al Al O O O Al Pt Pt Pt Pt Pt Pt Pt Pt Pt Pt Pt Pt Pt Pt Pt", "positions_A": "-1.13 -0.79 37.70; 2.05 1.85 37.55; -0.25 0.65 37.55; 1.94 -0.75 37.55; -1.13 1.95 36.68; 1.25 0.58 36.41; -1.87 0.67 35.41; 0.35 1.95 35.41; -1.87 3.23 35.41; 1.25 3.32 34.52; -1.13 1.95 34.08; -0.40 0.47 33.23; -0.21 3.32 33.23; 1.98 2.06 33.23; 1.25 0.58 32.39; -3.50 3.32 31.90; 0.52 -0.68 31.06; 2.70 0.58 31.06; 0.52 1.84 31.06; -1.13 1.95 30.22; 1.25 0.58 29.74; -0.40 3.21 28.90; -2.58 1.95 28.90; -0.40 0.69 28.90; 1.25 3.32 28.06; -1.13 1.95 27.58; 0.52 2.06 26.74; -2.05 3.32 26.74; 2.89 0.47 26.74; 1.25 0.58 25.90; -1.13 -0.79 25.42; 1.97 1.84 24.58; -0.21 0.58 24.58; 1.97 -0.68 24.58; -1.13 1.95 23.74; 1.25 0.58 23.25; -1.85 0.69 22.42; 0.33 1.96 22.42; -1.86 3.21 22.42; -1.13 -0.79 21.58; -1.13 1.95 21.10; -0.39 0.48 20.25; 2.15 -0.78 20.25; 1.97 2.04 20.25; 1.25 0.58 19.27; -1.13 -0.79 19.00; 0.45 -0.70 18.11; 2.76 0.53 18.11; 0.53 1.92 18.11; -1.13 1.95 17.61; 4.54 0.33 6.00; 2.96 3.07 8.34; 4.04 1.20 10.68; 2.83 3.30 13.05; -1.94 3.36 15.60; 2.17 1.70 6.00; 2.96 0.33 8.34; 1.67 2.58 10.69; 2.83 0.57 13.05; 2.80 0.53 15.61; -0.21 3.07 6.00; 0.59 1.70 8.34; -0.71 3.95 10.69; 0.45 1.93 13.05; 0.50 1.94 15.61"}, "notes_on_the_results": {"warnings": ["The electrode's bonds have changed by 0.29 Å rms since it was joined, so it may no longer have the named structure."]}, "run_times": ["structure search with the learned potential PET-MAD and D3 (65 atoms): 187 s on 16 vCPUs (AMD EPYC).", "r²SCAN+rVV10 relaxation of the stack in our DFT code (65 atoms): 607 s on 16 vCPUs (AMD EPYC).", "r²SCAN+rVV10 gating of the stack with frozen ions in our DFT code (65 atoms): 246 s on 16 vCPUs (AMD EPYC).", "r²SCAN+rVV10 gating of the stack with relaxed ions in our DFT code (65 atoms): 1,644 s on 16 vCPUs (AMD EPYC).", "r²SCAN+rVV10 dielectric response of the bulk crystal in our DFT code (10 atoms): 32 s on 16 vCPUs (AMD EPYC)."]}